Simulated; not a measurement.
{"material": "amorphous Hf₁O₁.₇₁N₀.₁₉ on GaN", "family": "amorphous insulators on GaN and silicon carbide", "design": {"channel": "GaN", "host": "Hf", "guest": null, "share": 0.2, "nitrogen": 0.1}, "what": "one cell of amorphous Hf₁O₁.₇₁N₀.₁₉", "formula": "Hf34N6O59", "method": "Quenched from the melt with the learned potential PET-MAD, which also gave the vibrations, and relaxed with its cell in r²SCAN (our DFT code). The gap with vibrations is from one snapshot, so its difference from the gap at rest is noisy. A gap is at Γ. It passes over one filled level for every 20 anions, and up to as many empty ones that are spread over fewer than ten atoms. The optical permittivity is from r²SCAN in VASP.", "check_against_measurements": {"summary": "Barriers for holes were compared with 18 photoemission values from three groups, mostly of simple oxides on GaN. A change of insulator within one group's values was 0.63 eV off, against 1.03 eV for predicting no change, but among the metal oxides alone it was hardly better than predicting no change. Barriers for electrons failed the same check (1.6 eV off, no better than no change), and oxynitrides, the interface's own dipole and the other properties are unchecked.", "properties": {"barrier for holes": {"bar": "missed, with an error in a change of 0.63 eV, where 0.5 was allowed and predicting no change gives 1.03", "least_change_taken_as_resolved": "0.65 eV"}}, "failed": {"barrier for electrons": "an error in a change of 1.63 eV, against a bar of 0.50 and 1.60 for predicting no change"}}, "known_limit": "Against 12 measured cases on GaN and SiC, ten of this method's conduction edges were within about 0.8 eV, as often high as low. MgO's was about 3 eV too low, and that of an oxide of Al and Ti 1.5 eV too high. So a change in the barrier for electrons between insulators was no better than predicting none.", "caveats": ["By our own rule, a cell is partly crystallised if its cations' strongest Bragg peak is over half a perfect crystal's. Glassy ones have 0.15 to 0.4 of it, and some lie between.", "The hybrid's gaps of these glasses can miss those of real films by about 2 eV either way. Silica's is 9.9 eV against a measured 8.9 (Afanas'ev and Stesmans, 2000), and MgO's barriers on GaN are 2.3 eV for holes and 0.1 for electrons, against a measured 1.2 and 2.8 (Supardan and colleagues, 2019)."], "quench_ps": 13.8, "partly_crystallised": false, "density_g_cm3": 9.096, "optical_permittivity_zz": 4.333, "gap_ev": {"r2scan": 4.103, "hse06": 5.064, "dielectric_dependent_pbe0": 5.643, "dielectric_dependent_pbe0_with_vibrations": 5.421}, "cations": {"Hf": {"anions_around": 6.235, "median_bond_angstrom": 2.104}}, "largest_force_left_ev_angstrom": 0.016, "structure_from_learned_potential": {"lattice_angstrom": [[10.989, 0.0, 0.0], [0.0, 10.989, 0.0], [0.0, 0.0, 10.989]], "sites_fractional": [["O", 0.9393, 0.6249, 0.7774], ["Hf", 0.212, 0.1061, 0.3888], ["Hf", 0.3298, 0.8876, 0.9713], ["O", 0.1474, 0.2141, 0.252], ["O", 0.7487, 0.7092, 0.5512], ["O", 0.2226, 0.7149, 0.006], ["O", 0.8783, 0.3199, 0.2008], ["Hf", 0.0397, 0.2776, 0.9171], ["O", 0.1845, 0.4403, 0.5705], ["O", 0.0868, 0.9966, 0.4836], ["Hf", 0.5975, 0.8218, 0.5268], ["O", 0.2349, 0.5934, 0.2378], ["O", 0.4975, 0.6095, 0.9544], ["O", 0.2789, 0.1351, 0.5962], ["N", 0.5939, 0.9797, 0.2149], ["Hf", 0.5569, 0.7563, 0.8461], ["O", 0.5235, 0.9751, 0.6286], ["O", 0.023, 0.7527, 0.1282], ["Hf", 0.4922, 0.1302, 0.2137], ["O", 0.1464, 0.9373, 0.0006], ["O", 0.7366, 0.4499, 0.0741], ["Hf", 0.3492, 0.6688, 0.6447], ["O", 0.9052, 0.6016, 0.0122], ["O", 0.3375, 0.5988, 0.4663], ["Hf", 0.5391, 0.4398, 0.0373], ["O", 0.5418, 0.767, 0.3675], ["O", 0.8995, 0.1098, 0.3432], ["N", 0.929, 0.39, 0.823], ["Hf", 0.2992, 0.3178, 0.6419], ["O", 0.8921, 0.0857, 0.6161], ["Hf", 0.1868, 0.7729, 0.2115], ["Hf", 0.7932, 0.532, 0.5039], ["O", 0.3532, 0.8259, 0.1581], ["O", 0.0161, 0.1165, 0.8239], ["O", 0.2034, 0.2206, 0.9904], ["O", 0.6259, 0.4082, 0.8695], ["O", 0.3636, 0.042, 0.8561], ["Hf", 0.5366, 0.8131, 0.1874], ["O", 0.8302, 0.3652, 0.4234], ["O", 0.5131, 0.2483, 0.0531], ["O", 0.1718, 0.9695, 0.2601], ["Hf", 0.7631, 0.0518, 0.2249], ["Hf", 0.2211, 0.4136, 0.1825], ["O", 0.3323, 0.368, 0.3204], ["O", 0.6882, 0.8699, 0.7514], ["Hf", 0.1294, 0.8287, 0.563], ["Hf", 0.3526, 0.9727, 0.6859], ["O", 0.6352, 0.482, 0.4198], ["Hf", 0.3752, 0.209, 0.9433], ["Hf", 0.9091, 0.0092, 0.9342], ["O", 0.5154, 0.8611, 0.9887], ["Hf", 0.3157, 0.5719, 0.919], ["O", 0.9761, 0.5406, 0.5381], ["O", 0.7214, 0.9621, 0.5167], ["Hf", 0.7075, 0.3795, 0.2678], ["Hf", 0.8409, 0.7579, 0.1854], ["O", 0.3559, 0.5158, 0.7463], ["N", 0.6553, 0.2105, 0.259], ["O", 0.9845, 0.1429, 0.0478], ["O", 0.1213, 0.7445, 0.3899], ["Hf", 0.7068, 0.0548, 0.6839], ["Hf", 0.1442, 0.5594, 0.4311], ["O", 0.68, 0.7261, 0.1244], ["Hf", 0.979, 0.2854, 0.3595], ["N", 0.3638, 0.7912, 0.8043], ["Hf", 0.1539, 0.0814, 0.1088], ["O", 0.1577, 0.6644, 0.6337], ["Hf", 0.5819, 0.3721, 0.6941], ["Hf", 0.793, 0.4987, 0.8859], ["O", 0.828, 0.8818, 0.3167], ["Hf", 0.0411, 0.7018, 0.9376], ["Hf", 0.452, 0.48, 0.3908], ["Hf", 0.8306, 0.7585, 0.7179], ["N", 0.0635, 0.4475, 0.3036], ["O", 0.6442, 0.2166, 0.6562], ["O", 0.7155, 0.6583, 0.8348], ["O", 0.8478, 0.5974, 0.2784], ["Hf", 0.0761, 0.1165, 0.6534], ["O", 0.0912, 0.2253, 0.4932], ["O", 0.7321, 0.4734, 0.662], ["Hf", 0.9383, 0.4819, 0.1577], ["O", 0.1454, 0.296, 0.7502], ["N", 0.3434, 0.4265, 0.0278], ["O", 0.4519, 0.3833, 0.5536], ["O", 0.9403, 0.8405, 0.8614], ["Hf", 0.8966, 0.9703, 0.4665], ["O", 0.539, 0.4638, 0.2182], ["O", 0.9469, 0.8352, 0.5909], ["O", 0.3493, 0.0712, 0.0873], ["O", 0.8332, 0.9466, 0.0903], ["O", 0.0743, 0.4085, 0.0575], ["O", 0.5291, 0.7012, 0.6496], ["O", 0.3177, 0.842, 0.555], ["Hf", 0.0515, 0.488, 0.7089], ["O", 0.4203, 0.2821, 0.778], ["O", 0.7681, 0.0739, 0.8534], ["O", 0.1375, 0.5584, 0.859], ["O", 0.1583, 0.9554, 0.7004], ["O", 0.3847, 0.1089, 0.356]]}, "structure_after_r2scan": {"lattice_angstrom": [[11.361, -0.273, 0.224], [-0.273, 10.647, -0.144], [0.224, -0.144, 10.724]], "sites_fractional": [["O", 0.9545, 0.6576, 0.788], ["Hf", 0.2044, 0.1185, 0.3821], ["Hf", 0.3386, 0.8748, 0.9812], ["O", 0.1501, 0.2195, 0.2366], ["O", 0.7568, 0.7221, 0.5109], ["O", 0.2276, 0.7007, 0.0303], ["O", 0.8818, 0.335, 0.1862], ["Hf", 0.0384, 0.2797, 0.9175], ["O", 0.1704, 0.4412, 0.5762], ["O", 0.086, 0.9966, 0.4853], ["Hf", 0.604, 0.8204, 0.519], ["O", 0.2478, 0.595, 0.2522], ["O", 0.4958, 0.6018, 0.9686], ["O", 0.2706, 0.1588, 0.5639], ["N", 0.5693, 0.9576, 0.2621], ["Hf", 0.5588, 0.7473, 0.8544], ["O", 0.5315, 0.9871, 0.6174], ["O", 0.0307, 0.7141, 0.1505], ["Hf", 0.4874, 0.1121, 0.2041], ["O", 0.15, 0.9048, 0.995], ["O", 0.7181, 0.4295, 0.0559], ["Hf", 0.3498, 0.6814, 0.6561], ["O", 0.8994, 0.6048, 0.0174], ["O", 0.3401, 0.6001, 0.4809], ["Hf", 0.5377, 0.4274, 0.0272], ["O", 0.5336, 0.71, 0.3728], ["O", 0.9036, 0.0964, 0.3395], ["N", 0.9275, 0.3963, 0.8304], ["Hf", 0.302, 0.3422, 0.6391], ["O", 0.8862, 0.0794, 0.6081], ["Hf", 0.191, 0.7719, 0.2224], ["Hf", 0.8239, 0.5472, 0.4595], ["O", 0.3583, 0.8276, 0.1717], ["O", 0.9816, 0.1163, 0.8235], ["O", 0.1928, 0.1938, 0.9639], ["O", 0.6177, 0.4218, 0.8357], ["O", 0.3726, 0.0161, 0.8518], ["Hf", 0.5303, 0.7892, 0.1964], ["O", 0.8311, 0.3591, 0.4213], ["O", 0.5131, 0.232, 0.0392], ["O", 0.164, 0.9691, 0.2551], ["Hf", 0.7332, 0.045, 0.2811], ["Hf", 0.2294, 0.4065, 0.1932], ["O", 0.3314, 0.3862, 0.3384], ["O", 0.698, 0.8609, 0.7069], ["Hf", 0.1355, 0.8427, 0.5853], ["Hf", 0.3636, 0.0335, 0.6697], ["O", 0.6451, 0.4718, 0.4386], ["Hf", 0.3669, 0.1992, 0.9403], ["Hf", 0.8675, 0.0235, 0.9507], ["O", 0.5227, 0.8635, 0.9968], ["Hf", 0.3119, 0.5652, 0.9252], ["O", 0.981, 0.5653, 0.5391], ["O", 0.724, 0.9733, 0.472], ["Hf", 0.7118, 0.3828, 0.2531], ["Hf", 0.8406, 0.7756, 0.1372], ["O", 0.3404, 0.5043, 0.7466], ["N", 0.6479, 0.2031, 0.2574], ["O", 0.9818, 0.1348, 0.0546], ["O", 0.1396, 0.7547, 0.4079], ["Hf", 0.7115, 0.0636, 0.6697], ["Hf", 0.1603, 0.5651, 0.4386], ["O", 0.6785, 0.7203, 0.1291], ["Hf", 0.9706, 0.2785, 0.3472], ["N", 0.3723, 0.7478, 0.8362], ["Hf", 0.1414, 0.068, 0.0951], ["O", 0.166, 0.6733, 0.6472], ["Hf", 0.6193, 0.4025, 0.6456], ["Hf", 0.7904, 0.4987, 0.8918], ["O", 0.8675, 0.8467, 0.3059], ["Hf", 0.0535, 0.7169, 0.9517], ["Hf", 0.4695, 0.5036, 0.3928], ["Hf", 0.8175, 0.7229, 0.6936], ["N", 0.0676, 0.4533, 0.3094], ["O", 0.6657, 0.2349, 0.6333], ["O", 0.7207, 0.6714, 0.8536], ["O", 0.8292, 0.5722, 0.2728], ["Hf", 0.0629, 0.1293, 0.6523], ["O", 0.0738, 0.2298, 0.4828], ["O", 0.766, 0.5266, 0.6558], ["Hf", 0.9676, 0.5008, 0.163], ["O", 0.1349, 0.294, 0.7481], ["N", 0.3455, 0.4026, 0.0262], ["O", 0.4612, 0.3975, 0.5574], ["O", 0.9182, 0.8465, 0.9589], ["Hf", 0.9068, 0.944, 0.4598], ["O", 0.5463, 0.4622, 0.2171], ["O", 0.9536, 0.8353, 0.6095], ["O", 0.3367, 0.0652, 0.0826], ["O", 0.7887, 0.9687, 0.1154], ["O", 0.0918, 0.4108, 0.0569], ["O", 0.5319, 0.6964, 0.6474], ["O", 0.3228, 0.8595, 0.5843], ["Hf", 0.046, 0.5038, 0.7144], ["O", 0.3909, 0.231, 0.7549], ["O", 0.7378, 0.0719, 0.8498], ["O", 0.1373, 0.5646, 0.8652], ["O", 0.168, 0.9904, 0.7069], ["O", 0.3734, 0.1226, 0.3396]]}, "run_times": ["r²SCAN and HSE06 on the channel's crystal in our DFT code (4 atoms): 11 s on 16 vCPUs (Intel Xeon).", "melt, quench and vibrations of the glass with PET-MAD, 6 runs (99 atoms): 1,754 to 2,446 s each on 4 vCPUs (AMD EPYC).", "r²SCAN relaxation of the glass in our DFT code, 6 runs (99 atoms): 129 to 827 s each on 16 vCPUs (AMD EPYC, Intel Xeon).", "levels of the glass in our DFT code, once with HSE06 and twice with dielectric-dependent PBE0, 6 runs (99 atoms): 423 to 873 s each on 16 vCPUs (AMD EPYC, Intel Xeon).", "melt and quench of the insulator on the channel with PET-MAD, 10 runs (284 atoms): 1,059 to 1,994 s each on 16 vCPUs (AMD EPYC).", "r²SCAN relaxation of the stack in our DFT code, 10 runs (374 atoms): 414 to 840 s each on 16 vCPUs (AMD EPYC, Intel Xeon)."]}